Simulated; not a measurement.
{"formula": "TlInF2", "space_group": "P4mm", "property": "electric field gradients and quadrupole couplings", "method": {"name": "r²SCAN+rVV10", "program": "dft", "known_error": "In our tests on 74 crystals, 83 quadrupole couplings of various elements lay typically 10% from the measured ones, and within 25% four times in five, though small ones can be far off."}, "notes": ["The gradients are for atoms at rest. Vzz is the tensor's principal value of largest size. A coupling is the size of eQVzz/h, for the isotope's tabulated quadrupole moment Q (Stone, IAEA, INDC(NDS)-0833, 2021).", "Spin–orbit coupling is left out, which can move the gradients at and beside Tl and In. In our tests it moved some heavy elements' by next to nothing, and Bi's in Bi₂Se₃ by over half.", "We haven't compared a gradient at Tl with measurement, so the known error doesn't cover it.", "The remaining notes are on the crystal's structure and ground state.", "Without spin–orbit coupling, the gap in r²SCAN+rVV10 of a halide of Tl or Pb is typically about 10% too narrow.", "With spin–orbit coupling a gap in r²SCAN+rVV10 is usually too narrow, so it needn't be nearer the real one than the gap without."], "caution": "Some of these results are doubtful; see the notes after them.", "values": {"sites": {"Tl": {"Vzz_1e21_V_per_m2": -4.0, "asymmetry": 0.0}, "In": {"Vzz_1e21_V_per_m2": -9.28, "asymmetry": 0.0, "Vzz_axis": "along c", "isotope": "115In", "quadrupole_coupling_size_MHz": 173, "highest_NQR_line_MHz": 28.9}, "F": {"Vzz_1e21_V_per_m2": -3.75, "asymmetry": 0.97}}}, "structure": {"cell": {"a": 3.962, "c": 5.141}, "sites": [["Tl", "1a", 0, 0, 0], ["In", "1b", 0.5, 0.5, 0.4302], ["F", "2c", 0.5, 0, 0.6601]], "relaxed_in": "r²SCAN+rVV10", "starting_structure": "a calculated one from the Alexandria database"}, "ground_state": {"method": "r²SCAN+rVV10", "program": "dft", "energy_above_hull_meV_per_atom": 44, "magnetic_order": "none"}, "notes_on_the_results": {"notes": ["By Löwdin's projections, In's p orbital along the axis of Vzz holds 0.44 electrons, and the two across it 0.29 each on average. These counts move charge from anions to cations, so they compare only between sites with like neighbours, and to about 0.03 electron. In our tests an imbalance of under 0.2 electron followed the gradient poorly.", "Where the asymmetry is near 1, Vzz's sign and axis say little."]}, "run_times": {"this_property": ["r²SCAN+rVV10 single point with electric field gradients (4 atoms, 490 k-points): 9 s on 4 vCPUs (Intel Xeon).", "r²SCAN+rVV10 single point (4 atoms, 490 k-points): 12 s on 4 vCPUs (Intel Xeon).", "Together these used 84 vCPU-seconds."]}}